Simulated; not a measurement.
{"formula": "TlHgCl3", "space_group": "Pnma", "property": "Seebeck coefficient against doping and temperature", "of": {"carriers": "electrons"}, "method": {"name": "Boltzmann equation at a constant relaxation time, on HSE06's bands with spin–orbit coupling, as our own script fitted them to its levels and r²SCAN's", "program": "The DFT code and BoltzTraP2 26.3.1", "known_error": "In our only tests with gaps over 1 eV in r²SCAN, on three oxides and TiCoSb, whose gaps reach 2.2 eV, it fell short of all 14 measured coefficients, typically by a third. Our checks add no k-points between the lines that a note describes, so a value can occasionally be off by several times what they show, above all where many bands cross near an edge, as in a supercell."}, "notes": ["Each mass is that of one parabolic band with as many electrons and the same conductivity or Seebeck coefficient.", "The values without an axis are for grains of all orientations side by side.", "While one sign of carrier conducts, the coefficient depends on how the relaxation time changes with energy, and not on its length. The second set of values has scattering in proportion to the density of states, which in doped crystals missed measurements by more, nearly always falling short, and sometimes had the wrong sign.", "The highest power factor is sought among the dopings of 10¹⁷ to 10²¹ per cm³ that give the coefficient the carriers' own sign, and leave the Fermi level within 0.5 eV of the gap.", "Doping only moves the Fermi level in the static crystal's bands, which is crude at 10²¹ per cm³. Phonon drag and polarons are left out, and whether the crystal can be so doped or so heated isn't calculated.", "The remaining notes are on the crystal's structure and ground state.", "Without spin–orbit coupling, the gap in r²SCAN+rVV10 of a halide of Tl or Pb is typically about 10% too narrow."], "structure": {"cell": {"a": 8.911, "b": 4.275, "c": 14.072}, "sites": [["Tl", "4c", 0.0601, 0.25, 0.1704], ["Hg", "4c", 0.3268, 0.25, 0.95], ["Cl", "4c", 0.2201, 0.25, 0.7909], ["Cl", "4c", 0.3441, 0.25, 0.5134], ["Cl", "4c", 0.4594, 0.25, 0.1044]], "relaxed_in": "r²SCAN+rVV10", "starting_structure": "a calculated one from the Materials Project"}, "values": {"net_doping_per_cm3": [1e+18, 1e+19, 1e+20, 1e+21], "seebeck_coefficient_microvolt_per_K": {"300 K": [-548, -351, -164, -27], "600 K": [-626, -428, -233, -59], "900 K": [-670, -471, -274, -93]}, "seebeck_coefficient_with_scattering_by_density_of_states_microvolt_per_K": {"300 K": [-504, -308, -124, 2], "600 K": [-580, -382, -188, -21], "900 K": [-624, -425, -229, -46]}, "seebeck_coefficient_by_axis_microvolt_per_K": {"a": {"300 K": [-562, -365, -176, -1], "600 K": [-630, -432, -235, -41], "900 K": [-671, -472, -275, -98]}, "b": {"300 K": [-552, -355, -169, -48], "600 K": [-641, -443, -250, -84], "900 K": [-688, -490, -294, -110]}, "c": {"300 K": [-542, -345, -158, -13], "600 K": [-614, -416, -220, -35], "900 K": [-653, -454, -257, -70]}}, "conductivity_over_relaxation_time_1e18_per_ohm_m_s": {"300 K": [0.032, 0.32, 3.1, 21], "600 K": [0.028, 0.28, 2.7, 18], "900 K": [0.023, 0.23, 2.2, 16]}, "conductivity_over_relaxation_time_by_axis_1e18_per_ohm_m_s": {"a": {"300 K": [0.012, 0.12, 1.3, 9.0], "600 K": [0.011, 0.11, 1.1, 7.1], "900 K": [0.0093, 0.093, 0.9, 6.2]}, "b": {"300 K": [0.034, 0.34, 3.3, 28], "600 K": [0.031, 0.31, 3.1, 26], "900 K": [0.028, 0.28, 2.7, 22]}, "c": {"300 K": [0.051, 0.51, 4.8, 27], "600 K": [0.041, 0.41, 3.9, 22], "900 K": [0.031, 0.31, 2.9, 18]}}, "fermi_level_above_the_conduction_band_bottom_eV": {"300 K": [-0.1, -0.04, 0.03, 0.2], "600 K": [-0.26, -0.14, -0.01, 0.19], "900 K": [-0.44, -0.26, -0.08, 0.17]}, "conductivity_mass_in_electron_masses": {"300 K": [0.87, 0.87, 0.9, 1.3], "600 K": [1.0, 1.0, 1.0, 1.5], "900 K": [1.2, 1.2, 1.3, 1.8]}, "seebeck_mass_in_electron_masses": {"300 K": [1.5, 1.5, 1.5, 0.89], "600 K": [1.4, 1.4, 1.4, 1.0], "900 K": [1.3, 1.3, 1.3, 1.1]}, "highest_power_factor_over_relaxation_time_1e10_W_per_m_K2_s": {"300 K": 8.5, "600 K": 16, "900 K": 20}, "doping_at_that_power_factor_per_cm3": {"300 K": 1e+20, "600 K": 2e+20, "900 K": 3e+20}, "seebeck_coefficient_at_that_power_factor_microvolt_per_K": {"300 K": -147, "600 K": -174, "900 K": -182}, "gap_of_these_bands_eV": 3.42}, "ground_state": {"method": "r²SCAN+rVV10", "program": "dft", "energy_above_hull_meV_per_atom": 0, "magnetic_order": "none"}, "notes_on_the_results": {"notes": ["The bands are r²SCAN's, corrected by a fit to HSE06's own levels at 35 k-points. Near the edges the fit misses a point that is left out of it by about 4 meV, on average.", "The bands have a gap of 3.42 eV, against a gap of 2.75 eV in r²SCAN with spin–orbit coupling.", "The sums count the calculated bands' states within 1.2 eV of the band edges, with BoltzTraP2's limit on the Fermi function's argument (fd._FD_XMAX) set to 60. For the second set, our script finds the mean squared velocity at each energy in bins of 0.005 meV, on up to eight randomly shifted k-meshes.", "BoltzTraP2 interpolated the bands from 468 k-points that symmetry leaves distinct, and misses further points near the edges by about 1 meV. The crystal's lattice planes lie up to 14.1 Å apart, so each k-point near a band edge was put on a line of 16 across the zone, at right angles to those planes. As a check, the sums were repeated with lines of half as many, and with a Fourier series that is smoother from one line to the next, each time with other random shifts. That changes the given tables of Seebeck coefficients and conductivities by 3% or less, with a coefficient's size taken as at least 86 μV/K and at most 500."]}, "run_times": {"this_property": ["r²SCAN single point, 2 runs (20 atoms): 16 s (16 k-points) and 35 s (72 k-points) on 4 vCPUs (AMD EPYC).", "r²SCAN single point with band energies (20 atoms, 16 k-points, bands at 60 k-points): 21 s on 16 vCPUs (AMD EPYC).", "r²SCAN single point with band energies, 2 runs (20 atoms, 16 k-points): 20 s (bands at 9 k-points) and 25 s (bands at 17 k-points) on 4 vCPUs (AMD EPYC).", "r²SCAN+SOC single point with band energies, 5 runs (20 atoms, 16 k-points): from 15 s (bands at 5 k-points) to 75 s (bands at 44 k-points) on 16 vCPUs, summing to 3.3 min.", "Gaussian-process model of a hybrid's correction to the bands, 3 runs: 1 s each on 4 vCPUs (Intel Xeon), summing to 3 s.", "HSE06+SOC single point with band energies, 4 runs (20 atoms, 8 k-points, light settings): from 2.1 min (bands at 6 k-points) to 3.4 min (bands at 9 k-points) on 32 vCPUs (Intel Xeon), summing to 11 min.", "r²SCAN+SOC single point with band energies, 6 runs (20 atoms, 16 k-points): from 89 s to 3.8 min (both of those: bands at 62 k-points) on 16 vCPUs (Intel Xeon), summing to 13 min.", "BoltzTraP2, band interpolation and Boltzmann transport, 3 runs (20 atoms, 16 bands): from 9 s (248 irreducible k-points) to 20 s (468 irreducible k-points) on 4 vCPUs (AMD EPYC), summing to 48 s.", "Together these used 11 vCPU-hours."]}}